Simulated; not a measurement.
{"formula": "Sc6RuAl", "space_group": "I4/mmm", "property": "electric field gradients and quadrupole couplings", "method": {"name": "r²SCAN", "program": "dft", "known_error": "In our tests on 74 crystals, none a known magnet or with a U, 83 quadrupole couplings lay typically 10% from the measured ones, but small ones can be far off, and in four salts with nearly degenerate d orbitals Fe's Mössbauer splittings were mostly 1.6 to 3 times too large."}, "notes": ["The gradients are for atoms at rest. Vzz is the tensor's principal value of largest size. A coupling is the size of eQVzz/h, for the isotope's tabulated quadrupole moment Q (Stone, IAEA, INDC(NDS)-0833, 2021). A site's number counts its element's sites in the structure's order.", "The remaining notes are on the crystal's structure and ground state.", "r²SCAN can give a metal moments that are too large, or that the real one lacks, and can choose the wrong order."], "caution": "Some of these results are doubtful; see the notes after them.", "values": {"sites": {"Sc1": {"Vzz_1e21_V_per_m2": 0.67, "asymmetry": 0.36, "isotope": "45Sc", "quadrupole_coupling_size_MHz": 3.54, "highest_NQR_line_MHz": 0.749}, "Sc2": {"Vzz_1e21_V_per_m2": 1.08, "asymmetry": 0.78, "isotope": "45Sc", "quadrupole_coupling_size_MHz": 5.77, "highest_NQR_line_MHz": 1.16}, "Ru": {"Vzz_1e21_V_per_m2": 1.69, "asymmetry": 0.2, "isotope": "101Ru", "quadrupole_coupling_size_MHz": 18.8, "highest_NQR_line_MHz": 5.6}, "Al": {"Vzz_1e21_V_per_m2": -0.92, "asymmetry": 0.06, "Vzz_axis": "along c", "isotope": "27Al", "quadrupole_coupling_size_MHz": 3.25, "highest_NQR_line_MHz": 0.975}}}, "structure": {"cell": {"a": 4.613, "c": 16.212}, "sites": [["Sc", "4e", 0, 0, 0.2518], ["Sc", "8g", 0, 0.5, 0.1016], ["Ru", "2a", 0, 0, 0], ["Al", "2b", 0, 0, 0.5]], "relaxed_in": "r²SCAN", "starting_structure": "a calculated one from the Alexandria database"}, "ground_state": {"method": "r²SCAN", "program": "dft", "energy_above_hull_meV_per_atom": 89, "magnetic_order": "antiferromagnetic", "kind_of_order_is_decided_in_this_method": false}, "notes_on_the_results": {"notes": ["By Löwdin's projections, Al's p orbital along the axis of Vzz holds 1.02 electrons, and the two across it 0.91 each on average. These counts move charge from anions to cations, so they compare only between sites with like neighbours, and to about 0.03 electron. In our tests an imbalance of under 0.2 electron followed the gradient poorly.", "At Sc1, Sc2 and Ru, a coarser mesh of k-points may change the gradient by up to a quarter, or by 0.04 × 10²¹ V/m² where it is small.", "The gradients are those of the magnetic state, whose order, uneven filling of the orbitals or slight distortion can give a site a gradient or an asymmetry that the structure's symmetry forbids. Where it makes a site's atoms differ, the largest is given. Vzz runs from +1.00 to +1.08 at Sc2. An NQR line leaves out the hyperfine field of that order, which would split it.", "The remaining notes are on the crystal's structure and ground state.", "The magnetic order is undecided, since the lowest states are too close to rank with confidence.", "In its magnetic order, a distortion shifts atoms by up to 0.05 Å, which is averaged out in the structure that is given."]}, "run_times": {"this_property": ["r²SCAN single point with electric field gradients, 2 runs (32 atoms, spin-polarised): 82 s (144 k-points) and 1.9 min (80 k-points) on 16 vCPUs.", "r²SCAN single point (32 atoms, 144 k-points, spin-polarised): 2.8 min on 16 vCPUs (Intel Xeon).", "Together these used 98 vCPU-minutes."]}}